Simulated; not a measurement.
{"formula": "C20H16Cl2N2O4Zn2", "space_group": "P-1", "property": "refractive index and optical absorption", "method": {"name": "r²SCAN+rVV10 by independent particles, moved to HSE06's gap, without excitons, local fields, phonons or spin–orbit coupling", "program": "dft", "known_error": "In our tests on 54 crystals with direct gaps over 1.2 eV, it missed the refractive index measured below the gap by 3% on average, while Abbe numbers were about a quarter too high, and absorption near the edge was often only half the measured."}, "notes": ["Local fields would lower the index and the absorption most for light polarised perpendicular to its layers. In our tests on four layered semiconductors, that index less the one within the layers was 0.2 to 0.6 too high, so a large birefringence may be half the real one, and a small one many times too small or of the wrong sign.", "Coordinates of k are in the reciprocal axes of the conventional cell.", "The remaining notes are on the crystal's structure and ground state.", "The gap in r²SCAN+rVV10 is typically 20 to 30% too narrow, by our tests."], "structure": {"cell": {"a": 7.084, "b": 7.291, "c": 9.985, "alpha": 75.5, "beta": 74.59, "gamma": 85.31}, "sites": [["N", "2i", 0.2428, 0.1071, 0.2744], ["H", "2i", 0.028, 0.7691, 0.7379], ["H", "2i", 0.1111, 0.4562, 0.6174], ["H", "2i", 0.1285, 0.3262, 0.8984], ["H", "2i", 0.192, 0.3899, 0.4555], ["H", "2i", 0.2098, 0.0668, 0.6232], ["H", "2i", 0.3415, 0.6516, 0.4077], ["H", "2i", 0.3547, 0.0554, 0.9495], ["H", "2i", 0.498, 0.9609, 0.298], ["Zn", "2i", 0.3977, 0.3423, 0.1748], ["C", "2i", 0.052, 0.0682, 0.6409], ["C", "2i", 0.0478, 0.0992, 0.2962], ["C", "2i", 0.0497, 0.7638, 0.4006], ["C", "2i", 0.0589, 0.418, 0.5339], ["C", "2i", 0.0731, 0.1835, 0.9424], ["C", "2i", 0.1274, 0.8482, 0.027], ["C", "2i", 0.1997, 0.0316, 0.9695], ["C", "2i", 0.2518, 0.7745, 0.3778], ["C", "2i", 0.2647, 0.6878, 0.0577], ["C", "2i", 0.3415, 0.9473, 0.3157], ["O", "2i", 0.1939, 0.5312, 0.136], ["O", "2i", 0.4475, 0.7132, 0.0078], ["Cl", "2i", 0.3979, 0.6215, 0.7013]], "relaxed_in": "r²SCAN+rVV10", "starting_structure": "a measured one from the Crystallography Open Database"}, "values": {"refractive_index_at_long_wavelengths": 1.78, "electronic_permittivity": 3.16, "refractive_index_at_589_nm": 1.82, "refractive_index_at_589_nm_by_polarisation": {"at 13° from c": 1.58, "at 38° from a": 1.93, "at 44° from b": 1.94}, "birefringence_at_long_wavelengths": 0.324, "birefringence_at_589_nm": 0.369, "abbe_number": 23, "onset_of_direct_absorption_at_1_per_μm_eV": 4.48, "onset_above_band_gap_eV": 0.01, "onset_of_direct_absorption_at_10_per_μm_eV": 4.53, "direct_absorption_at_589_nm_per_μm": 0, "efficiency_of_an_ideal_solar_cell_0.5_μm_thick_by_direct_absorption_percent": 0.0}, "ground_state": {"method": "r²SCAN+rVV10", "program": "dft", "energy_above_hull_meV_per_atom": 171, "magnetic_order": "none"}, "notes_on_the_results": {"notes": ["Every transition is moved up by 0.80 eV, which makes the least direct gap 4.48 eV, as in HSE06. That is also its band gap, to within 0.02 eV.", "The transition across r²SCAN+rVV10's least direct gap, at a point near k = (0.21, −0.38, 0.15), is weak: its Kane energy 2|p|²/m is 0.18 eV, as a mean over polarisations. The first transition at that point whose mean Kane energy is 1 eV or more lies 1.10 eV higher. But absorption is strong just above that gap, so the transition across the least direct gap doesn't describe the edge.", "Some polarisation reaches 1 per μm at 4.48 eV, and at 4.66 eV all of them do, a spread of 0.18 eV. The first polarisation lies at 21° from a and the last at 13° from c, 90° apart.", "Up to 11 eV, the mean ε₂, smoothed, has peaks of 2.7 at 4.7 eV, 5.5 at 6.2 eV and 1.5 at 7.9 eV.", "The onsets share the error of HSE06's gap. In our tests on crystals other than halides to which it gave 4 to 6 eV, HSE06 missed 14 measured band gaps by 0.4 eV on average, nearly always too narrow, and 28 edges of absorption by as much, either way."]}, "run_times": {"this_property": ["HSE06 single point with band energies (46 atoms, 18 k-points, bands at 9 k-points): 47 s on 16 vCPUs (AMD EPYC).", "r²SCAN+rVV10 single point with independent-particle optics, 2 runs (46 atoms, 40 k-points): 34 s (1 k-point for the optics, 71 empty bands) and 4.4 min (115 empty bands) on 16 vCPUs (AMD EPYC).", "Together these used 92 vCPU-minutes."]}}